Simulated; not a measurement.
{"formula": "CdSiO3", "space_group": "P2_1/c", "property": "relaxed structure and ground state", "method": {"name": "HSE06", "program": "VASP 6.6.1", "in_general": "The crystal is relaxed with density functional theory in VASP, a plane-wave PAW code, using HSE06, a hybrid functional with a quarter of exact exchange at short range, with spin. DFT starts from a learned potential's guess (PET-MAD or PET-OMat) where that lies near the starting structure, and from the starting structure too where the guess goes far. A few collinear magnetic orders are tried wherever a moment survives, and the relaxation keeps the starting symmetry unless such an order lowers it. All this is at 0 K, for perfectly ordered crystals, without zero-point energy, spin–orbit coupling, a Hubbard U or long-range dispersion forces. VASP gives the energies, forces and stresses, and our own optimiser moves the atoms and the cell, with the stress corrected for the finite cutoff."}, "structure": {"cell": {"a": 6.986, "b": 7.283, "c": 15.154, "beta": 95.12}, "sites": [["Cd", "4e", 0.0129, 0.1229, 0.248], ["Cd", "4e", 0.2477, 0.626, 0.5975], ["Cd", "4e", 0.2539, 0.1194, 0.6023], ["Si", "4e", 0.2381, 0.164, 0.91], ["Si", "4e", 0.2391, 0.5903, 0.9106], ["Si", "4e", 0.4523, 0.6216, 0.3032], ["O", "4e", 0.0422, 0.1261, 0.8463], ["O", "4e", 0.0417, 0.6302, 0.8493], ["O", "4e", 0.224, 0.123, 0.0124], ["O", "4e", 0.2325, 0.6288, 0.0145], ["O", "4e", 0.2978, 0.1225, 0.3998], ["O", "4e", 0.3035, 0.6212, 0.216], ["O", "4e", 0.319, 0.1233, 0.2025], ["O", "4e", 0.414, 0.7001, 0.8676], ["O", "4e", 0.4153, 0.0561, 0.8676]], "relaxed_in": "HSE06", "starting_structure": "a measured one from the Crystallography Open Database", "before_relaxation": {"space_group": "P2_1/c", "cell": {"a": 6.946, "b": 7.256, "c": 15.07, "beta": 94.79}, "sites": [["Cd", "4e", 0.0123, 0.1239, 0.2485], ["Cd", "4e", 0.2496, 0.6279, 0.5987], ["Cd", "4e", 0.2537, 0.1199, 0.6015], ["Si", "4e", 0.2385, 0.1612, 0.9101], ["Si", "4e", 0.2394, 0.5902, 0.9106], ["Si", "4e", 0.4539, 0.6233, 0.3014], ["O", "4e", 0.0431, 0.1232, 0.8463], ["O", "4e", 0.0428, 0.6305, 0.8491], ["O", "4e", 0.2259, 0.1201, 0.0132], ["O", "4e", 0.2314, 0.6289, 0.0148], ["O", "4e", 0.2977, 0.1239, 0.4004], ["O", "4e", 0.3046, 0.6241, 0.2141], ["O", "4e", 0.3173, 0.1255, 0.2045], ["O", "4e", 0.4158, 0.6982, 0.8667], ["O", "4e", 0.4167, 0.0551, 0.8659]]}}, "values": {"volume_Å3_per_atom": 12.8, "density_g_per_cm3": 4.89, "formation_energy_eV_per_atom": -2.234, "magnetic_order": "none"}, "measured": ["Measured at an unlisted temperature: a = 6.946 Å, b = 7.256 Å, c = 15.070 Å and β = 94.79° (Weil, Acta Crystallographica E, 2005; COD 2206022). The relaxed volume is 1.5% larger. In the measured cell, the relaxed fractional coordinates put every atom within 0.04 Å of its measured place."], "notes_on_the_results": {"notes": ["Relaxed CdSiO₃: space group P2_1/c, 60 atoms in the primitive cell, 12.80 Å³ per atom, 4.89 g/cm³", "Neighbours: Cd1 has 7 O (6 at 2.31 to 2.40 and 1 at 2.90 Å). Cd2 and Cd3 have 6 O at 2.18 to 2.58 Å [CdO₆ octahedron, uneven bonds, angles 64 to 110°]. Si1, Si2 and Si3 have 4 O at 1.59 to 1.66 Å [SiO₄ tetrahedron, angles 102 to 122°]. O1, O2, O6 and O7 have 1 Si at 1.61 to 1.63 Å and 3 Cd at 2.25 to 2.58 Å. O3 and O4 have 1 Si at 1.59 to 1.60 Å and 2 Cd at 2.18 to 2.32 Å. O5 has 2 Si at 1.62 Å (147° apart) and 1 Cd at 2.90 Å. O8 and O9 have 2 Si at 1.64 to 1.66 Å (140 to 141° apart) and 1 Cd at 2.40 to 2.42 Å. The shortest Cd–Si distance is 3.05 Å, Si–Si 3.10 Å and Cd–Cd 3.44 Å.", "Formation energy: −2.234 eV per atom, from hcp Cd (space group P6_3/mmc), Si (space group Fd-3m) and O₂ molecules.", "Magnetism: no moments.", "r²SCAN had relaxed the crystal to 12.72 Å³ per atom.", "Band gap (HSE06): no result, since the search for the band edges couldn't be completed."]}, "run_times": {"this_calculation": ["The learned potential PET-MAD, first guess at the structure, which DFT may not use (60 atoms): 13 s on 4 vCPUs (Intel Xeon).", "VASP, r²SCAN single point, 3 runs (60 atoms): from 15 min (32 k-points) to 21 min (8 k-points, spin-polarised, light settings) on 16 vCPUs, summing to 54 min.", "VASP, r²SCAN single point (60 atoms, 2 k-points): 12 min on 4 vCPUs (AMD EPYC).", "The learned potential PET-OMat, finite-difference Hessian to precondition DFT's relaxation, 2 runs (60 atoms): 17 to 18 s each on 4 vCPUs (Intel Xeon).", "VASP, r²SCAN relaxation (60 atoms, 8 k-points, 3 steps): 17 min on 16 vCPUs (Intel Xeon).", "VASP, HSE06 relaxation (60 atoms, 2 k-points, 4 steps): 66 min on 32 vCPUs (AMD EPYC).", "VASP, r²SCAN single point with band energies (60 atoms, 18 k-points, bands at 86 k-points): 57 min on 16 vCPUs (Intel Xeon).", "Together these used 71 vCPU-hours."]}}